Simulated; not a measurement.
{"formula": "SrPdBi", "space_group": "I4_1md", "property": "relaxed structure and formation energy", "method": {"name": "r²SCAN+rVV10", "program": "our DFT code"}, "notes": ["A learned potential took the relaxation's first steps, and DFT finished it. No distortion of lower symmetry was looked for, except any that an order of spins or orbitals brings, so the crystal may be unstable against one.", "The values with spin–orbit coupling rest on a further run, with no atom moved. All the others leave it out. In our tests on six compounds, our DFT code and VASP differed by 0.01 eV per atom on average in the coupling's effect on the formation energy.", "The hull is built from a list of measured and predicted phases of these elements, in the same method. Most of those were relaxed by a learned potential and then loosely by DFT, which in a few left the potential's cell as it was.", "In our tests the cohesive energies of 22 transition metals missed by 0.4 eV per atom on average, and a compound carries its elements' errors in proportion.", "Without spin–orbit coupling, which lowers free atoms of Tl, Pb, Bi and Po, the cohesive energy is too high.", "The states at the Fermi level are averaged over about 0.1 eV.", "The formation energy is relative to fcc Sr (ferromagnetic in r²SCAN+rVV10, unlike the real metal; the moments lower that metal by about 8 meV per Sr atom), fcc Pd (ferromagnetic in r²SCAN+rVV10, unlike the real metal; the moments lower that metal by about 10 meV per Pd atom) and rhombohedral Bi."], "structure": {"cell": {"a": 4.556, "c": 16.395}, "sites": [["Sr", "4a", 0, 0, 0], ["Pd", "4a", 0, 0, 0.421], ["Bi", "4a", 0, 0, 0.5845]], "relaxed_in": "r²SCAN+rVV10", "before_relaxation": {"source": "a calculated one from the Alexandria database", "space_group": "I4_1md", "cell": {"a": 4.622, "c": 16.565}, "sites": [["Sr", "4a", 0, 0, 0], ["Pd", "4a", 0, 0, 0.4213], ["Bi", "4a", 0, 0, 0.585]]}}, "values": {"formation_energy_eV_per_atom": -0.803, "energy_above_hull_meV_per_atom": 30, "cohesive_energy_eV_per_atom": 3.78, "band_gap_eV": 0.0, "states_at_fermi_level_per_eV_per_atom": 0.37, "unenhanced_sommerfeld_coefficient_mJ_per_K2_per_mol_of_atoms": 0.88, "density_g_per_cm3": 7.87, "volume_Å3_per_atom": 28.35, "magnetic_order": "none", "formation_energy_with_spin_orbit_eV_per_atom": -0.784, "band_gap_with_spin_orbit_eV": 0.0, "states_at_fermi_level_with_spin_orbit_per_eV_per_atom": 0.39, "dimensions_of_bonding": 3, "is_polar": true, "nearest_neighbours_Å": {"Pd–Bi": 2.68, "Sr–Pd": 3.47}, "neighbours": {"Sr": "6 Pd (4 at 3.47 and 2 at 3.61 Å) and 6 Bi (4 at 3.51 and 2 at 3.54 Å)", "Pd": "3 Bi at 2.68 Å and 6 Sr (4 at 3.47 and 2 at 3.61 Å)", "Bi": "3 Pd at 2.68 Å and 6 Sr (4 at 3.51 and 2 at 3.54 Å)"}, "lowest_mixture_of_other_formulas": [{"formula": "Sr3Pd2Bi3", "space_group": "Cmcm", "share_of_atoms": 0.667, "formation_energy_eV_per_atom": -0.873, "structure_is_from": "Alexandria"}, {"formula": "SrPd2Bi", "space_group": "Pna2_1", "share_of_atoms": 0.333, "formation_energy_eV_per_atom": -0.677, "structure_is_by_analogy": true}], "energy_above_that_mixture_meV_per_atom": 5}, "notes_on_the_results": {"notes": ["The crystal lies 30 meV per atom above another structure of this formula, one built by analogy with a form of CaPdBi, in space group Pnma. That structure has a formation energy of −0.833 eV per atom and 26.0 Å³ per atom, and is listed with 12 atoms in its primitive cell. On its own mesh of k-points, that structure's gap is zero in r²SCAN+rVV10.", "No lower state came from starting with parallel spins."], "on_the_method": {"known_error": "On compounds with a large volume per atom in our tests, it missed measured formation enthalpies by 0.06 eV per atom and volumes by 1.7% on average. Its competing phases and elements may have used any of our builds. Put on one zero, their energies agreed within 0.13 meV per atom in nine of ten, but about one magnetic run in fifty ended in another state."}}, "run_times": {"relaxation_and_ground_state": ["The learned potential PET-MAD, first guess at the structure, which DFT may not use (6 atoms): 16 s on 4 vCPUs (AMD EPYC).", "Our DFT code, r²SCAN+rVV10 single point, 5 runs (6 atoms): from 4 s (243 k-points, light settings) to 16 s (75 k-points, spin-polarised) on 4 vCPUs, summing to 48 s.", "Our DFT code, r²SCAN+rVV10 relaxation (6 atoms, 243 k-points, 5 steps): 9 s on 4 vCPUs (AMD EPYC).", "Our DFT code, r²SCAN+rVV10 single point with band energies (6 atoms, 243 k-points, bands at 128 k-points): 16 s on 16 vCPUs (Intel Xeon).", "Our DFT code, r²SCAN+rVV10 single point with density of states (6 atoms, 147 k-points, 1,176-point k-mesh for the density of states): 22 s on 4 vCPUs (Intel Xeon).", "Our DFT code, r²SCAN+rVV10+SOC single point with density of states (6 atoms, 147 k-points, 1,176-point k-mesh for the density of states): 27 s on 16 vCPUs (Intel Xeon).", "Together these used 18 vCPU-minutes."]}}